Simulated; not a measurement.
{"formula": "Cu3MnSe2S2", "space_group": "Cmm2", "property": "orbital make-up of the electronic states", "method": {"name": "r²SCAN, with Löwdin's projections of the states", "program": "our DFT code", "known_error": "In our tests on 61 crystals, our DFT code and VASP agreed within 0.05 eV on a centre and 1 point on a share nine times in ten, but another choice of orbitals often changes a share by 10 to 60% of itself, and typically moves a centre by 0.1 eV, or by 0.3 for an early metal's d and 0.7 for a metal's p."}, "notes": ["Our DFT code projects the states on free atoms' orbitals, made orthogonal by Löwdin's method, and our own script averages over energy, so counts and shares are approximate.", "A shell's centre is the mean energy of the middle 80% of its filled states, over all its element's atoms, and its marks are the means around their 10% and 90% points. Its count includes its share of the bonds, so a formally empty shell has one too.", "Energies are from the valence-band top, and states are counted down to −12 eV, or −17 for Se 4p and S 3p. A shell may have gaps between its marks, so its centre is a mean and needn't be a level. Weight in a distant band can pull a mark far out, and the centre too.", "The shares of the highest filled and the lowest empty state are means over any states that are degenerate with them. Those within 0.3 eV can differ, since a flatter band nearby can outweigh that state.", "The rest of the states lies in shells that aren't named, such as most elements' outer s, or in no orbital, as between the atoms. Most metals' empty p shells aren't projected on, so their neighbours' counts and shares take in part of that weight.", "These states are calculated without spin–orbit coupling, which would split Se 4p.", "The remaining notes are on the crystal's structure and ground state.", "r²SCAN can choose the wrong magnetic order, or give one to a crystal that really has none."], "caution": "The crystal's structure or ground state is in some doubt; see the notes after the results.", "structure": {"cell": {"a": 7.626, "b": 7.935, "c": 5.511}, "sites": [["Cu", "2a", 0, 0, 0], ["Cu", "4c", 0.25, 0.25, 0.4804], ["Mn", "2a", 0, 0, 0.4924], ["Se", "4d", 0.2503, 0, 0.7342], ["S", "4e", 0, 0.2244, 0.2602]], "relaxed_in": "r²SCAN", "starting_structure": "a calculated one, made by putting other elements into a structure from the Materials Project or the Crystallography Open Database and relaxing it with the learned potential PET-OMat"}, "values": {"filled_shells": {"Cu 3d": {"electrons_per_atom": 9.6, "centre_eV": -2.71, "lower_mark_eV": -4.4, "upper_mark_eV": -1.3}, "Mn 3d": {"electrons_per_atom": 5.6, "centre_eV": -3.17, "lower_mark_eV": -5.4, "upper_mark_eV": -1.1}, "Se 4p": {"electrons_per_atom": 4.6, "centre_eV": -3.52, "lower_mark_eV": -5.5, "upper_mark_eV": -0.8}, "S 3p": {"electrons_per_atom": 4.7, "centre_eV": -4.14, "lower_mark_eV": -5.8, "upper_mark_eV": -1.0}}, "shares_within_0.3_eV_of_the_valence_band_top_percent": {"Cu 3d": 32, "Se 4p": 32, "S 3p": 22, "Mn 3d": 11, "the rest": 3}, "shares_within_0.3_eV_of_the_conduction_band_bottom_percent": {"Se 4p": 30, "Mn 3d": 25, "S 3p": 23, "Cu 3d": 16, "the rest": 5}, "shares_of_the_highest_filled_state_percent": {"Se 4p": 29, "Cu 3d": 28, "S 3p": 26, "Mn 3d": 15, "the rest": 2}, "shares_of_the_lowest_empty_state_percent": {"Se 4p": 32, "Mn 3d": 25, "S 3p": 23, "Cu 3d": 15, "the rest": 5}}, "ground_state": {"method": "r²SCAN", "program": "our DFT code", "energy_above_hull_meV_per_atom": 45, "magnetic_order": "antiferromagnetic"}, "notes_on_the_results": {"notes": ["The remaining notes are on the crystal's structure and ground state.", "In its magnetic order, a distortion strains the crystal by up to 0.2%, which is averaged out in the structure that is given.", "Calculated moments can open a gap as narrow as this crystal's in one that is really a metal, as r²SCAN's do in TaSe₂, though a real gap may also be wider."]}, "run_times": {"this_property": ["Our DFT code, r²SCAN single point with density of states (16 atoms, 108 k-points, 500-point k-mesh for the density of states, spin-polarised): 3.8 min on 16 vCPUs (AMD EPYC)."]}}